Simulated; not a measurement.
{"formula": "Mg2Rh5GeP2", "space_group": "P4/mbm", "property": "orbital make-up of the electronic states", "method": {"name": "r²SCAN, with Löwdin's projections of the states", "program": "our DFT code", "known_error": "In our tests on 61 crystals, our DFT code and VASP agreed within 0.05 eV on a centre and 1 point on a share nine times in ten, but another choice of orbitals often changes a share by 10 to 60% of itself, and typically moves a centre by 0.1 eV, or by 0.3 for an early metal's d and 0.7 for a metal's p."}, "notes": ["Our DFT code projects the states on free atoms' orbitals, made orthogonal by Löwdin's method, and our own script averages over energy, so counts and shares are approximate.", "A shell's centre is the mean energy of the middle 80% of its filled states, over all its element's atoms, and its marks are the means around their 10% and 90% points. Its count includes its share of the bonds, so a formally empty shell has one too.", "Energies are from the Fermi level, and states are counted down to −12 eV, or −17 for Ge 4s, Ge 4p and P 3p. A shell may have gaps between its marks, so its centre is a mean and needn't be a level. Weight in a distant band can pull a mark far out, and the centre too.", "Densities of states are of both spins, and are converged to about 5%, except beside narrow peaks and in dips. Those at the Fermi level are averaged over about 0.1 eV, so beside a steep edge they take in its tail.", "The rest of the states lies in shells that aren't named, such as most elements' outer s, or in no orbital, as between the atoms. Most metals' empty p shells aren't projected on, so their neighbours' counts and shares take in part of that weight."], "structure": {"cell": {"a": 9.239, "c": 3.372}, "sites": [["Mg", "4g", 0.1713, 0.6713, 0], ["Rh", "2c", 0, 0.5, 0.5], ["Rh", "8j", 0.074, 0.2077, 0.5], ["Ge", "2a", 0, 0, 0], ["P", "4g", 0.3711, 0.8711, 0]], "relaxed_in": "r²SCAN", "starting_structure": "a calculated one from the Alexandria database"}, "values": {"filled_shells": {"Rh 4d": {"electrons_per_atom": 8.4, "centre_eV": -3.29, "lower_mark_eV": -6.1, "upper_mark_eV": -1.5}, "Ge 4s": {"electrons_per_atom": 1.4, "centre_eV": -9.74, "lower_mark_eV": -10.6, "upper_mark_eV": -5.2}, "Ge 4p": {"electrons_per_atom": 2.9, "centre_eV": -4.07, "lower_mark_eV": -6.6, "upper_mark_eV": -1.0}, "P 3p": {"electrons_per_atom": 3.5, "centre_eV": -6.15, "lower_mark_eV": -7.7, "upper_mark_eV": -2.2}}, "states_at_the_fermi_level_per_eV_per_atom": 0.33, "mean_states_per_eV_per_atom_in_ranges_from_the_fermi_level": {"−1.5 to 0 eV": 0.4, "−0.3 to 0 eV": 0.29, "0 to 0.3 eV": 0.42, "0 to 1.5 eV": 0.46}, "shares_at_the_fermi_level_percent": {"Rh 4d": 57, "P 3p": 13, "Ge 4p": 8, "Ge 4s": 1, "the rest": 20}, "states_at_the_fermi_level_per_eV_per_atom_of_its_element": {"Rh 4d": 0.38, "Ge 4s": 0.042, "Ge 4p": 0.27, "P 3p": 0.22}}, "ground_state": {"method": "r²SCAN", "program": "our DFT code", "energy_above_hull_meV_per_atom": 54, "magnetic_order": "none"}, "notes_on_the_results": {"notes": ["Within 1.5 eV of the Fermi level the density of states, per eV and atom and averaged over about 0.1 eV, is highest (0.95) at the lower end of that range. Within 1.5 eV of the Fermi level it is lowest (0.26) at −0.80 eV."]}, "run_times": {"this_property": ["Our DFT code, r²SCAN single point with density of states (20 atoms, 176 k-points, 931-point k-mesh for the density of states): 61 s on 16 vCPUs (Intel Xeon)."]}}